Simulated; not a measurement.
{"formula": "PdGeS3", "space_group": "C2/m", "property": "electric field gradients and quadrupole couplings", "method": {"name": "r²SCAN+rVV10", "program": "dft", "known_error": "In our tests on 74 crystals, 83 quadrupole couplings of various elements lay typically 10% from the measured ones, and within 25% four times in five, though small ones can be far off."}, "notes": ["The gradients are for atoms at rest. Vzz is the tensor's principal value of largest size. A coupling is the size of eQVzz/h, for the isotope's tabulated quadrupole moment Q (Stone, IAEA, INDC(NDS)-0833, 2021). A site's number counts its element's sites in the structure's order.", "The remaining notes are on the crystal's structure and ground state.", "The gap in r²SCAN+rVV10 is typically 20 to 30% too narrow, by our tests."], "values": {"sites": {"Pd": {"Vzz_1e21_V_per_m2": null}, "Ge": {"Vzz_1e21_V_per_m2": -2.14, "asymmetry": 0.14, "isotope": "73Ge", "quadrupole_coupling_size_MHz": 10.1, "highest_NQR_line_MHz": 1.69}, "S1": {"Vzz_1e21_V_per_m2": -19.2, "asymmetry": 0.44, "Vzz_axis": "at 90° to its shortest bond (to Ge)", "isotope": "33S", "quadrupole_coupling_size_MHz": 32.2, "highest_NQR_line_MHz": 16.6}, "S2": {"Vzz_1e21_V_per_m2": 9.72, "asymmetry": 0.48, "Vzz_axis": "towards a neighbouring Ge", "isotope": "33S", "quadrupole_coupling_size_MHz": 16.3, "highest_NQR_line_MHz": 8.47}, "S3": {"Vzz_1e21_V_per_m2": 9.58, "asymmetry": 0.55, "Vzz_axis": "towards a neighbouring Ge", "isotope": "33S", "quadrupole_coupling_size_MHz": 16.1, "highest_NQR_line_MHz": 8.44}}}, "structure": {"cell": {"a": 14.185, "b": 3.462, "c": 9.102, "beta": 106.76}, "sites": [["Pd", "4i", 0.1137, 0, 0.4724], ["Ge", "4i", 0.4145, 0, 0.1917], ["S", "4i", 0.1289, 0, 0.9679], ["S", "4i", 0.3227, 0, 0.3543], ["S", "4i", 0.4221, 0, 0.7073]], "relaxed_in": "r²SCAN+rVV10", "starting_structure": "a calculated one from the Materials Project"}, "ground_state": {"method": "r²SCAN+rVV10", "program": "dft", "energy_above_hull_meV_per_atom": 0, "magnetic_order": "none"}, "notes_on_the_results": {"notes": ["In 10²¹ V/m², Vzz comes out as −4.1 (asymmetry 0.32) at Pd. That isn't given as a value, since it's what is left of large parts that cancel, on which our codes have disagreed.", "By Löwdin's projections, S1's p orbital along the axis of Vzz holds 1.82 electrons, and the two across it 1.33 each on average; S2's p orbital along the axis of Vzz holds 1.31 electrons, and the two across it 1.58 each on average; S3's p orbital along the axis of Vzz holds 1.30 electrons, and the two across it 1.57 each on average. These counts move charge from anions to cations, so they compare only between sites with like neighbours, and to about 0.03 electron. They can explain a change of tens of percent in a gradient, but no smaller one."]}, "run_times": {"this_property": ["r²SCAN+rVV10 single point with electric field gradients (10 atoms, 225 k-points): 11 s on 16 vCPUs (Intel Xeon).", "r²SCAN+rVV10 single point (10 atoms, 225 k-points): 12 s on 16 vCPUs (AMD EPYC).", "Together these used 6.1 vCPU-minutes."]}}